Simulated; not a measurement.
{"formula": "FeAlO3", "space_group": "Pna2_1", "property": "effective masses", "method": {"name": "r²SCAN+U without spin–orbit coupling or phonons, as the bare bands' conductivity masses, averaged over each edge's carriers at 300 K", "program": "The DFT code and BoltzTraP2 26.3.1"}, "notes": ["A carrier's mass is the harmonic mean over directions.", "The distance to the next band is the least at one k-point, among the states within 0.1 eV of the edge.", "A density-of-states mass is that of one band with both spins which would hold as many carriers.", "The moments are held in their order, which a real crystal may have lost at 300 K. Another order, even of nearly the same energy, can halve or double a heavy mass.", "Values are capped at 50 mₑ. A heavier mass is only rough, and the interpolation's noise can make it far too light.", "These masses can depend strongly on the U, and with the same U two codes differed by a quarter in one of our tests. Real carriers in such a crystal may hop as small polarons, which are left out.", "Coordinates of k are in the reciprocal axes of the conventional cell.", "The remaining notes are on the crystal's structure and ground state.", "In our tests on oxides, the gap in r²SCAN with a U missed measured ones by 0.5 eV on average, and was about as often too wide as too narrow.", "r²SCAN+U can choose the wrong magnetic order, or give one to a crystal that really has none."], "caution": "Some of these results are doubtful; see the notes after them.", "values": {"electron_mass_mₑ": 15, "electron_masses_by_direction_mₑ": {"along a": 6.4, "along c": 34, "along b": "over 50"}, "electron_density_of_states_mass_mₑ": 9.4, "effective_density_of_conduction_states_at_300_K_per_cm3": 7.2e+20, "conduction_bottom_at": "near k = (0.39, 0, 0)", "distance_to_the_next_conduction_band_of_its_spin_eV": 0.0, "distance_to_the_conduction_bottom_of_the_other_spin_eV": 0.14, "hole_mass_mₑ": 3.4, "hole_masses_by_direction_mₑ": {"along c": 2.3, "along b": 4.0, "along a": 5.1}, "hole_density_of_states_mass_mₑ": 2.0, "effective_density_of_valence_states_at_300_K_per_cm3": 7.3e+19, "valence_top_at": "Γ", "distance_to_the_next_valence_band_of_its_spin_eV": 0.08, "distance_to_the_valence_top_of_the_other_spin_eV": 0.29}, "structure": {"cell": {"a": 4.976, "b": 8.562, "c": 9.287}, "sites": [["Fe", "4a", 0.1662, 0.0317, 0], ["Fe", "4a", 0.1843, 0.3498, 0.2189], ["Al", "4a", 0.1674, 0.345, 0.7964], ["Al", "4a", 0.181, 0.663, 0.9941], ["O", "4a", -0.0007, 0.1751, 0.8555], ["O", "4a", 0.0008, 0.5103, 0.8701], ["O", "4a", 0.0134, 0.8208, 0.8823], ["O", "4a", 0.1466, 0.3334, 0.6041], ["O", "4a", 0.1639, 0.6687, 0.6272], ["O", "4a", 0.1648, 0.0062, 0.5995]], "relaxed_in": "r²SCAN+U (U = 2.5 eV on Fe)", "starting_structure": "a calculated one from the Materials Project"}, "ground_state": {"method": "r²SCAN+U", "program": "dft", "energy_above_hull_meV_per_atom": 21, "magnetic_order": "ferrimagnetic"}, "notes_on_the_results": {"notes": ["Electrons, whose edge lies at a point near k = (0.39, 0, 0): 6.39 mₑ along a, 34.0 along c and 55 along b, with a harmonic mean of 14.7. Their density-of-states mass, that of one band with both spins which would hold as many carriers as all their valleys do, is 9.37 mₑ. At the edge's own wavevector, the next band of its spin lies 0.07 eV higher. Among the states within 0.1 eV of the edge, that vertical distance falls to zero. The other spin's edge lies about 0.14 eV higher.", "The remaining notes are on the crystal's structure and ground state.", "Its opposed Fe moments are equal, as in an antiferromagnet, and it counts as ferrimagnetic only because no symmetry relates their sites."], "on_the_method": {"known_error": "We have no test on magnets or on bands as narrow as its electrons' and holes', whose masses depend strongly on the functional and the U, and whose real carriers often hop as small polarons."}}, "run_times": {"this_property": ["r²SCAN+U single point with band energies, 7 runs (40 atoms, 108 k-points, spin-polarised): from 59 s (bands at 36 k-points) to 2.8 min (bands at 160 k-points) on 16 vCPUs (AMD EPYC), summing to 17 min.", "BoltzTraP2, band interpolation and Boltzmann transport (40 atoms, 32 bands, 350 irreducible k-points): 8 s on 4 vCPUs (AMD EPYC).", "Together these used 4.4 vCPU-hours."]}}